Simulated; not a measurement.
{"formula": "La4NiSn8", "space_group": "Pmm2", "property": "surface energy and work function", "of": {"face": "(0 0 1)", "terminations": ["Sn, with La at 0.89 Å, 2 Sn at 3.51 Å, La at 6.12 Å, Sn at 6.99 Å, Sn at 8.86 Å, La at 9.89 Å and Ni at 11.38 Å beneath it as cut", "Sn, with La at 0.97 Å beneath it as cut"]}, "method": {"name": "r²SCAN on a slab", "program": "dft", "known_error": "In our r²SCAN tests, work functions were 0.2 eV too low on average and up to 0.7 (37 faces of 16 crystals), and five elements' mean surface energies within 21% of measurement; compounds' are untested."}, "notes": ["The surface stress is rough: in our test on one face of a metal, it went from 0.8 to 1.9 N/m with the mesh and the thickness.", "The cut breaks 19.6 La–Sn (3.60 to 3.66 Å) and 9.8 Sn–Sn (2.93 Å) bonds per nm², for the two new faces together.", "The slab's two sides differ, so its energy and stress are their means, and any pair of numbers is in the order of the terminations.", "The slab is bare and stoichiometric. A learned potential (PET-OMat) chose its cut and starting positions, from which r²SCAN relaxed it, with its middle held. A reconstruction may have been missed, and no other thickness was tried.", "The values leave out spin–orbit coupling."], "values": {"mean_surface_energy_J_per_m2": 0.93, "work_function_eV": [3.17, 3.59], "mean_tensile_surface_stress_averaged_over_directions_N_per_m": -1.1, "outer_atoms_move_out_from_slab_middle_A": [{"Sn": -0.8}, {"Sn": -0.71}]}, "structure": {"cell": {"a": 4.478, "b": 4.564, "c": 17.914}, "sites": [["La", "1a", 0, 0, 0], ["La", "1b", 0, 0.5, 0.5016], ["La", "1c", 0.5, 0, 0.2097], ["La", "1d", 0.5, 0.5, 0.7117], ["Ni", "1a", 0, 0, 0.7947], ["Sn", "1a", 0, 0, 0.3578], ["Sn", "1a", 0, 0, 0.6541], ["Sn", "1b", 0, 0.5, 0.1597], ["Sn", "1b", 0, 0.5, 0.8626], ["Sn", "1c", 0.5, 0, 0.5502], ["Sn", "1c", 0.5, 0, 0.8619], ["Sn", "1d", 0.5, 0.5, 0.0541], ["Sn", "1d", 0.5, 0.5, 0.3536]], "relaxed_in": "r²SCAN", "starting_structure": "a calculated one from the Alexandria database", "slab": {"atoms": 13, "thickness_A": 17.9, "surface_cell": {"a": 4.48, "b": 4.56, "gamma": 90.0}}}, "ground_state": {"method": "r²SCAN", "program": "dft", "energy_above_hull_meV_per_atom": 13, "magnetic_order": "none"}, "notes_on_the_results": {"notes": ["Another cut of this face gives 0.92 J/m², as the mean of its two sides."]}, "run_times": {"this_property": ["The learned potential PET-OMat, first guess at the structure, which DFT may not use (13 atoms): 8 s on 4 vCPUs (Intel Xeon).", "The learned potential PET-OMat, screening and relaxations of candidate slabs, 4 runs (at most 112 atoms): from 44 s (1 face) to 7.5 min (14 faces) on 16 vCPUs (AMD EPYC), summing to 10 min.", "r²SCAN relaxation in a fixed cell, 6 runs (cell with vacuum): from 33 s (13 atoms, 72 k-points, 6 steps) to 9.6 min (39 atoms, 24 k-points, 8 steps) on 16 vCPUs, summing to 25 min.", "r²SCAN single point, 9 runs: from 27 s (13 atoms, 156 k-points, cell with vacuum) to 5.0 min (39 atoms, 52 k-points, cell with vacuum) on 16 vCPUs, summing to 13 min.", "Together these used 13 vCPU-hours.", "These runs were for 6 cuts of its faces together."]}}